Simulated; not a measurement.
{"formula": "Al5C3N", "space_group": "P6_3mc", "property": "point defect", "of": {"defect": "B on C's site", "site": ["C", "2a", 0, 0, 0.3455]}, "method": {"name": "HSE06 supercell at one k-point, with the atoms held where r²SCAN left them after a search in PBEsol, and corrected for its size", "program": "VASP 6.6.1, with our DFT code for the band gap and the permittivities, and pydefect 0.10.1 for the correction", "known_error": "Only two deep acceptors' levels were checked, which were 0.06 and 0.13 eV deeper than measured."}, "notes": ["Only the nearest neighbours are listed, so longer bonds may be left out.", "A shallow level's depth isn't the hybrid's own, since the model takes its mass and permittivity from the study in r²SCAN.", "The remaining notes are on the crystal's structure and ground state.", "A real form can lie above another if it is made at high pressure or temperature. DFT can also misrank two forms, as r²SCAN puts rutile above anatase, and hcp Co above bcc.", "The gap in r²SCAN is typically 20 to 30% too narrow, by our tests."], "caution": "Some of these results are doubtful; see the notes after them.", "values": {"host_band_gap_eV": 1.63, "stable_charges": [0, -1], "transition_levels": [{"charges": "0/-1", "above_valence_band_eV": 0.16, "below_conduction_band_eV": 1.47, "kind": "shallow acceptor"}]}, "structure": {"cell": {"a": 3.289, "c": 21.682}, "sites": [["Al", "2a", 0, 0, 0], ["Al", "2a", 0, 0, 0.1883], ["Al", "2b", "1/3", "2/3", 0.0846], ["Al", "2b", "1/3", "2/3", 0.3028], ["Al", "2b", "1/3", "2/3", 0.8946], ["C", "2a", 0, 0, 0.0985], ["C", "2a", 0, 0, 0.3455], ["C", "2b", "1/3", "2/3", 0.9817], ["N", "2b", "1/3", "2/3", 0.218]], "relaxed_in": "r²SCAN", "starting_structure": "a measured one from the Crystallography Open Database"}, "ground_state": {"method": "r²SCAN", "program": "our DFT code", "energy_above_hull_meV_per_atom": 55, "magnetic_order": "none"}, "notes_on_the_results": {"notes": ["Charges from +1 to −1 were calculated, in a supercell of 126 atoms whose images lie 8.7 Å apart. There, at one mean-value k-point, away from Γ, VASP relaxed ten defect structures with PBEsol, and then, with r²SCAN, the best at each charge that the defect held. A relaxation stops, often at its first step in the second functional, once it is predicted to gain under 4 meV more in the first or 8 meV in the second, and that gain is counted. One that runs out of steps may have up to 50 meV left. The size correction (after Kumagai and Oba) uses a static permittivity of 13.8 to 14.4 by axis. Of three sites it is on the one that is lowest at a charge of −1, by 2.48 and 2.85 eV in PBEsol. Its other charges were started only there, and on another site its levels may differ.", "VASP then ran HSE06 on two of the defect's structures and on the perfect cell, with the atoms held. Those are the states that were stable in r²SCAN or might become so, and the hybrid hasn't tested any other charge. The valence-band top is the perfect cell's highest level, moved by r²SCAN's step from its k-point to the true top, and the gap of 1.6 eV is HSE06's by our DFT code.", "As the Fermi level rises through the gap, the defect's charge goes from 0 to −1. (0/−1) is shallow: no deeper state of its hole was found, and a hydrogen-like model with a calculated band mass of 2.3 free-electron masses binds it by roughly 0.16 eV. No positive state was found to be stable in the gap.", "Counting from the valence-band top, the study from r²SCAN's energies, in the same gap, has (0/−1) shallow, about 0.16 eV from the valence-band top by a hydrogen-like model.", "At a charge of −1, it has 6 Al at 2.12 to 2.17 Å, where C had 6 Al at 2.11 to 2.18 Å.", "In HSE06 some of the charge is in a band at a charge of 0, so that state is left out.", "These further numbers aren't settled. A state at a charge of 0 isn't counted, since some of the charge is in a band. If it is counted, then by HSE06's own states, at 0 and −1, (0/−1) lies 0.12 eV above the valence-band top. The energy of so spread a hole depends on the cell. At its one k-point, the perfect crystal's highest filled level lies 0.10 eV below the valence-band top, and the hole gains up to 0.09 eV by exchange with itself.", "The remaining notes are on the crystal's structure and ground state.", "Another structure of this formula, one from the Materials Project in space group P6_3/mmc, lies 9 meV per atom below the crystal."]}, "run_times": {"this_property": ["Our DFT code, r²SCAN single point (18 atoms, 98 k-points): 10 s on 4 vCPUs (AMD EPYC).", "Our DFT code, HSE06 single point (18 atoms, 128 k-points): 36 s on 16 vCPUs (AMD EPYC).", "Our DFT code, r²SCAN single point with band energies (18 atoms, 162 k-points, bands at 4 k-points): 32 s on 4 vCPUs (Intel Xeon).", "Our DFT code, r²SCAN DFPT Γ-point phonons, permittivity and Born charges with their ground state (18 atoms, 128 k-points, further k-points of its own for the field's response): 39 s on 16 vCPUs (AMD EPYC).", "pydefect, finite-size charge corrections, 12 runs: 2 to 4 s each on 4 vCPUs (AMD EPYC), summing to 34 s.", "Its runs, timed or not, include those on the perfect crystal, and the semilocal search for the defect's structures."]}}